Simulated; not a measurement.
{"formula": "NdNi4B", "space_group": "P6/mmm", "property": "Bader charges", "method": {"name": "r²SCAN, with Bader's analysis of the density", "program": "our DFT code", "known_error": "In our tests on ten compounds of lanthanides with 4f in the core, our DFT code's charge on the lanthanide was 0.03 to 0.08 e higher than VASP's, and no other element's differed by more."}, "notes": ["Sites are numbered by element in the order of the structure's list, and are given only where an element's atoms differ by 0.05 e or more.", "A Bader charge is not an oxidation state: in a salt it's usually smaller, and in an alloy it also counts how the atoms share the space.", "Our own script averages the atoms' charges, and gives any maximum of the density on a bond between two like atoms of a non-metal or metalloid to those atoms.", "Electrons between the atoms, as in an electride, count as an atom's unless the density has a maximum there.", "The remaining notes are on the crystal's structure and ground state.", "Nd is calculated as trivalent, with its 4f electrons held in the core, so their moment and levels are left out. Its PAW file is pslibrary's, regenerated with an added f projector that was set by agreement with VASP."], "values": {"mean_charges_e": {"Nd": 1.49, "Ni": -0.29, "B": -0.34}, "charges_of_unlike_sites_e": {"Ni1": -0.33, "Ni2": -0.27}, "mean_basin_volumes_Å3": {"Nd": 17.3, "Ni": 12.6, "B": 7.8}}, "structure": {"cell": {"a": 5.031, "c": 6.91}, "sites": [["Nd", "1a", 0, 0, 0], ["Nd", "1b", 0, 0, 0.5], ["Ni", "2c", "1/3", "2/3", 0], ["Ni", "6i", 0.5, 0, 0.2934], ["B", "2d", "1/3", "2/3", 0.5]], "relaxed_in": "r²SCAN", "starting_structure": "a measured one from the Crystallography Open Database"}, "ground_state": {"method": "r²SCAN", "program": "our DFT code", "energy_above_hull_meV_per_atom": 0, "magnetic_order_without_4f_moments": "none"}, "run_times": {"this_property": ["Our DFT code, r²SCAN single point with Bader charges (12 atoms, 700 k-points): 59 s on 4 vCPUs (AMD EPYC)."]}}